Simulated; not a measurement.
{"kind": "the pinning of a ferroelectric domain wall by a point defect", "material": "GaN", "phase": "wurtzite (P6₃mc), whose non-polar parent has flat hexagonal layers. That phase is assumed, and needn't be the stable one, nor switch in practice", "condition": "on its own relaxed lattice", "wall": "180° wall on (21-30), an IDB* with a kink every 2½ cells, whose step moves those kinks", "defect": "Be in place of Ga, with a charge of −1", "site": "at (0.333, 0.667, 0) of the non-polar parent's cell", "method": "Plane-wave PAW DFT at 0 K, with no applied field and no zero-point energy, in our DFT code, whose builds are named with the runs below. The main method is r²SCAN+rVV10, on whose forces the structures were relaxed. The periodic cell has 216 sites and two walls, and is 28 Å long. Its vectors are held at the clean cell's, midway through a step. The defect repeats every 8.4 Å along the wall, one to 87 Å², and every energy is for that area. A uniform background balances its charge, with no correction. Its images make a charged sheet, whose field can attract a wall that is more polarisable than a domain. One wall was put at 8 places, 1.0 Å apart. At each, the defect began on its own site, wherever the switching had carried that, and its diffusion wasn't searched. Deep in a domain the defect lies 8.7 Å or more from either wall. Each time DFT relaxed it, the learned potential PET-MAD then relaxed 11 shaken copies, and DFT tried the lowest other forms that it found, and those from the wall's other places, if any. A wall's stated distance leaves out any slide or lean of under a fifth of a step. At its lowest place, the host's moves and any empty site count from a clean cell whose wall lies only about there, which can shift them by 0.1 Å or more. A climbing elastic band joins each place to the next. It began on the clean wall's path, and on another too where PET-MAD found a lower one from other orders of the moving rows. The values in r²SCAN, PBEsol, LDA and HSE06 are single points on the main method's structures, stretched to each one's own lattice, which tend to agree better than separate relaxations would. Our DFT code's energies are on a shifted 2×2×1 k-mesh, at a cutoff of 540 eV (510 in HSE06). Its search for lower electronic states was on for each of those points, which were closed shells, without spin.", "numerical_checks": "For 55 cases in AlN, GaN and ZnO, a cell of 1.5 or 2 times the area, with longer columns, changed 54 bindings by 0.012 eV on average (7% of their mean size, and 0.15 eV at most, though some under 0.04 eV rose by half or more), and one by 0.22 eV, or 46% (GaN's N vacancy with a charge of +3, which took another form in the wider cell). But the barrier through the defect, less the clean wall's, fell in 46 of the 47 that have one, on average by about 100% of its mean size, and in nine enough to change its sign. For three defects in PbTiO₃, at 2.25 times the area, those two changes were 27% and 87%. For six at HfO₂'s Pbca wall, at twice the area, they were 7% and 104%, and for a charged vacancy the second changed sign. At another of HfO₂'s (010) walls three bindings fell by 8 to 38%, most for a charged vacancy that had held the wall partway through a step. So barriers, and such bindings, hold only for the cell that is named. Other walls of fluorites, and the niobates, hadn't been compared so. In 16 cases VASP's bindings on the same structures differed by 4% on average. Three times as many shaken copies changed none of 15 defects in AlN, HfO₂ and PbTiO₃ by over 1 meV, but shakes can miss a lower form altogether. Only fluorites can have had such starts, and the method says if they did. ", "series": ["The 180° wall on (21-30), an IDB* with a kink every 2½ cells, whose step moves those kinks, in GaN, on its own relaxed lattice, with a defect at (0.333, 0.667, 0) of the non-polar parent's cell, in a supercell of 216 sites, changing the defect"], "lab_check": "No measured barrier or binding energy was found, nor any directly measured wall energy, so those are unchecked. The main method met five of six marks on walls' structure and gap, which were set beforehand. At GaN's (10-10) wall one domain's Ga layers lie 7.5 pm along c from the other's N layers, against a measured 8 ± 1 (7% less), and the wall expands by 4.7 pm, against 0 ± 4, which is the miss (1.7% of the planes' spacing; Labat et al., doi:10.1021/acsnano.5b03857). That plane is lower than (11-20), as is seen. The gap there is unchanged within 0.4%, where luminescence suggests a fall of 0.55% (arXiv:1607.04036). That met its mark only barely, so small changes of a gap shouldn't be trusted. In GaN with 31% Sc, the steps between facing columns are 2% larger for the metals, and 15% smaller for N, than those imaged in a film that its authors modelled at that share (arXiv:2312.08645).", "frame": "The wall lies in the xy plane, with the domain A above it and B below, and a step moves it upwards, so that B grows. From the non-polar parent, A's cations are shifted against its anions towards +x, and B's towards −x, and at a 90° wall both towards +z as well. A row is a line of atoms along x.", "meanings": "The binding energy is how far the lowest of the wall's places lies below the defect deep in the domain that it prefers. It's about zero or negative for a defect that repels the wall. The highest climb is the largest rise from any place to a later one as the wall passes, where steps beyond those calculated are taken to have the clean barrier.", "binding_energy_eV": {"r²SCAN+rVV10": 0.142, "r²SCAN": 0.144, "PBEsol": 0.128, "LDA": 0.135, "HSE06": 0.148}, "energy_deep_in_B_less_that_deep_in_A_eV": {"r²SCAN+rVV10": 0.0, "r²SCAN": 0.0, "PBEsol": 0.0, "LDA": 0.0, "HSE06": 0.0}, "clean_wall's_barrier_eV": {"r²SCAN+rVV10": 1.138, "r²SCAN": 1.135, "PBEsol": 1.095, "LDA": 1.146, "HSE06": 1.137}, "barrier_of_the_step_through_the_defect_upwards_and_downwards_eV": {"r²SCAN+rVV10": [1.097, 1.096], "r²SCAN": [1.087, 1.086], "PBEsol": [1.058, 1.057], "LDA": [1.104, 1.103], "HSE06": [1.084, 1.083]}, "highest_climb_to_pass_the_defect_upwards_and_downwards_eV": {"r²SCAN+rVV10": [1.28, 1.281], "r²SCAN": [1.279, 1.279], "PBEsol": [1.222, 1.222], "LDA": [1.28, 1.281], "HSE06": [1.285, 1.285]}, "agreement": "The methods agree on the sign of the defect's binding energy to the wall, and span 14% of the largest value. The methods agree on the sign of the barrier of the step through the defect, as the mean of its two directions, less the clean wall's, and span 30% of the largest value. The methods agree on the sign of the highest climb to pass the defect, in the harder direction, less the clean wall's barrier, and span 14% of the largest value.", "as_the_wall_passes": {"states": ["defect deep in A", "wall 3.5 Å below the defect", "top of band 1", "wall 2.4 Å below the defect", "top of band 2", "wall 1.4 Å below the defect", "top of band 3", "wall 0.3 Å below the defect", "top of band 4", "wall 0.7 Å above the defect", "top of band 5", "wall 1.7 Å above the defect", "top of band 6", "wall 2.8 Å above the defect", "top of band 7", "wall 3.8 Å above the defect", "defect deep in B"], "energies_eV": {"r²SCAN+rVV10": [0.0, -0.011, 1.113, -0.031, 0.997, -0.143, 0.981, -0.135, 0.962, -0.133, 1.017, -0.026, 1.1, -0.018, 1.129, 0.002, 0.0], "r²SCAN": [0.0, -0.01, 1.11, -0.029, 0.992, -0.145, 0.976, -0.137, 0.95, -0.136, 1.011, -0.024, 1.099, -0.016, 1.127, 0.002, 0.0], "PBEsol": [0.0, -0.01, 1.071, -0.03, 0.964, -0.128, 0.951, -0.121, 0.936, -0.121, 0.982, -0.027, 1.055, -0.017, 1.084, 0.002, 0.0], "LDA": [0.0, -0.01, 1.121, -0.031, 1.005, -0.135, 0.994, -0.128, 0.975, -0.128, 1.023, -0.027, 1.105, -0.018, 1.135, 0.002, 0.0], "HSE06": [0.0, -0.01, 1.116, -0.027, 0.991, -0.149, 0.974, -0.142, 0.942, -0.141, 1.01, -0.023, 1.101, -0.015, 1.13, 0.002, 0.0]}}, "in_r²SCAN+rVV10": {"clean_wall_energy_mJ_per_m2": 390, "single_domain": {"lattice_Å": {"a": 3.177, "c": 5.174}, "change_of_polarisation_as_the_wall_passes_by_Berry_phases_µC_per_cm2": 268.4}, "deep_in_A": {"Be in place of Ga": {"distances_to_the_nearest_counter_ions_Å": [1.82, 1.82, 1.82, 1.82, 3.25], "Bader_charge": 1.73}, "furthest_move_of_a_host_atom": "N, by 0.13 Å"}, "deep_in_B": {"Be in place of Ga": {"distances_to_the_nearest_counter_ions_Å": [1.82, 1.82, 1.82, 1.83, 3.25], "Bader_charge": 1.73}, "furthest_move_of_a_host_atom": "N, by 0.13 Å"}, "at_the_lowest_of_the_wall's_places": {"Be in place of Ga": {"distances_to_the_nearest_counter_ions_Å": [1.79, 1.8, 1.83, 1.84, 3.28], "Bader_charge": 1.73}, "furthest_move_of_a_host_atom": "N, by 0.14 Å"}}, "from_the_last_filled_level_to_the_first_empty_one_on_the_k-mesh_deep_in_A_deep_in_B_and_at_the_lowest_place_eV": {"about": "The charged sheet bends the bands across this cell, which can narrow these by 1 eV or more, and in a squat cell its images can widen them. So they're neither the crystal's gap nor a lone defect's level.", "r²SCAN+rVV10": [3.1, 3.1, 3.02], "HSE06": [3.91, 3.91, 3.83], "with_the_walls_and_no_defect": {"r²SCAN+rVV10": 3.39, "HSE06": 4.23}}, "structure_in_r²SCAN+rVV10": {"about": "The atoms within 3.9 Å of the defect at the lowest of the wall's places, in Å from it.", "atoms": ["Be 0.000 0.000 0.000", "N -0.624 1.658 0.277", "N -0.619 -1.146 1.243", "N 1.828 0.006 0.023", "N -0.171 -0.585 -1.736", "Ga 1.775 -0.614 -1.786", "Ga -0.028 -0.608 2.999", "Ga -0.029 2.360 1.980", "Ga 2.521 1.751 0.289", "Ga 2.523 -1.197 1.314", "Ga -2.551 1.735 0.272", "Ga -2.548 -1.200 1.292", "Ga -0.031 -2.966 0.964", "Ga -0.058 2.949 -1.027", "Ga -0.727 -2.351 -2.154", "Ga -0.755 0.573 -3.136", "N -3.278 -0.010 -0.019", "N -0.663 1.188 3.410", "N 1.924 -0.614 3.080", "N 1.923 2.394 2.037", "N 1.916 -3.013 0.998", "N 1.924 2.985 -1.066", "N -0.135 2.375 -2.896", "N -0.663 -3.663 -0.718", "Ga -3.319 -0.636 -1.844"]}, "run_times": ["r²SCAN+rVV10 relaxation of the unit cell in our DFT code, with starts or steps proposed by the learned potential PET-MAD, and its Berry phases (4 atoms): 25 s on 8 vCPUs (AMD EPYC).", "r²SCAN+rVV10 relaxations and elastic bands of a clean wall in our DFT code, with starts or steps proposed by the learned potential PET-MAD (108 atoms): 1,706 s on 8 vCPUs (AMD EPYC).", "r²SCAN+rVV10 single points in our DFT code, with a search for lower electronic states (108 atoms): 219 s on 8 vCPUs (AMD EPYC).", "r²SCAN+rVV10 relaxations and elastic bands of the clean wall in the defect's cell, in our DFT code, with starts or steps proposed by the learned potential PET-MAD (216 atoms): 3,558 s on 32 vCPUs (AMD EPYC).", "r²SCAN+rVV10 relaxations of the defect with the wall at one place, in our DFT code, with starts or steps proposed by the learned potential PET-MAD, 10 runs (216 atoms): 180 to 487 s each on 16 vCPUs (AMD EPYC, Intel Xeon).", "r²SCAN+rVV10 relaxations in our DFT code, where the defect's forms at the wall's places differed, from each other's: 8 s on 16 vCPUs (AMD EPYC).", "r²SCAN+rVV10 elastic bands of one step of the wall, in our DFT code, with starts or steps proposed by the learned potential PET-MAD, 7 runs (216 atoms): 1,156 to 3,741 s each on 16 vCPUs (AMD EPYC, Intel Xeon).", "r²SCAN+rVV10 single points in our DFT code, with a search for lower electronic states, 2 runs (216 atoms): 608 to 2,149 s each on 16 vCPUs (AMD EPYC, Intel Xeon).", "r²SCAN relaxation of the unit cell in our DFT code, with starts or steps proposed by the learned potential PET-MAD, and its Berry phases (4 atoms): 25 s on 8 vCPUs (AMD EPYC).", "r²SCAN single points in our DFT code, with a search for lower electronic states, 2 runs (216 atoms): 405 to 3,213 s each on 16 vCPUs (AMD EPYC, Intel Xeon).", "PBEsol relaxation of the unit cell in our DFT code, with starts or steps proposed by the learned potential PET-MAD, and its Berry phases (4 atoms): 22 s on 8 vCPUs (AMD EPYC).", "PBEsol single points in our DFT code, with a search for lower electronic states, 2 runs (216 atoms): 394 to 882 s each on 16 vCPUs (AMD EPYC, Intel Xeon).", "LDA relaxation of the unit cell in our DFT code, with starts or steps proposed by the learned potential PET-MAD, and its Berry phases (4 atoms): 28 s on 8 vCPUs (AMD EPYC).", "LDA single points in our DFT code, with a search for lower electronic states, 2 runs (216 atoms): 319 to 1,539 s each on 16 vCPUs (AMD EPYC, Intel Xeon).", "HSE06 relaxation of the unit cell in our DFT code, with starts or steps proposed by the learned potential PET-MAD (4 atoms): 28 s on 8 vCPUs (AMD EPYC).", "HSE06 single points in our DFT code, with a search for lower electronic states (216 atoms): 190 s on one H200.", "HSE06 single points in our DFT code, with a search for lower electronic states (216 atoms): 383 s on one H100."]}